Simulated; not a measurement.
{"formula": "La5SbSe4", "space_group": "Immm", "property": "band gap", "method": {"name": "HSE06, without phonons or spin–orbit coupling", "program": "dft", "known_error": "In our tests HSE06 closed several narrow gaps, of up to 0.3 eV, and an optical one of 0.75 eV. A zero can also be false where the real crystal has a lower symmetry."}, "notes": ["The calculation keeps the crystal's symmetry, so it could miss a gap that needs orbitals or charges to order, or atoms to pair."], "structure": {"cell": {"a": 4.369, "b": 6.185, "c": 21.802}, "sites": [["La", "2a", 0, 0, 0], ["La", "4i", 0, 0, 0.1997], ["La", "4i", 0, 0, 0.3944], ["Sb", "2d", 0.5, 0, 0.5], ["Se", "4j", 0.5, 0, 0.1007], ["Se", "4j", 0.5, 0, 0.297]], "relaxed_in": "r²SCAN+rVV10", "starting_structure": "a calculated one from the Alexandria database"}, "values": {"band_gap_eV": 0.0, "band_gap_with_spin_orbit_eV": null}, "ground_state": {"method": "r²SCAN+rVV10", "program": "dft", "energy_above_hull_meV_per_atom": 11, "band_gap_eV": 0.0, "band_gap_with_spin_orbit_eV": 0.0, "magnetic_order": "none"}, "notes_on_the_results": {"notes": ["HSE06 with spin–orbit coupling wasn't run, since so plain a metal would have no gap with it either."]}, "run_times": {"this_property": ["HSE06 single point with band energies (10 atoms, 64 k-points, bands at 8 k-points): 41 s on 16 vCPUs (AMD EPYC)."]}}